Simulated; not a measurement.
{"material": "amorphous Si₇₀Zr₁₈B₁₂ oxynitride with 68% N", "family": "silicate glasses and oxynitrides", "design": {"base": "Si", "second": "B", "second_percent": 12, "third": "Zr", "third_percent": 18, "fourth": null, "fourth_percent": 0, "nitrogen": 68}, "nominal_atomic_percent": {"B": 4.9, "N": 40.22, "O": 18.93, "Si": 28.6, "Zr": 7.35}, "method": "One cell of this glass, which learned potentials quenched from the melt and DFT then relaxed. One cell's values scatter about the glass's. Springs kept the hot anions from pairing. So fast a quench leaves more disorder than a real glass has, and the composition may really crystallise or unmix. VASP then calculated the cells in r²SCAN+rVV10 at one k-point, without spin. A cell counts as relaxed if no force is over 0.15 eV/Å. A learned potential proposes how the ions follow a strain or a field, and directions in which it slides are pinned. That can leave one cell's modulus a fifth too high. The moduli are Voigt's averages, an upper bound. Neighbours are counted within 1.32 times the cation's usual distance to its three nearest anions, and their means are over the cations. The mean bond length averages each kind of bond's median. The formation energy is from the elements' crystals and molecules, whose runs had their own cutoff and k-meshes, with no correction. The electrons' responses are plain r²SCAN's. The spectrum is of independent electrons on a finer mesh, with the empty bands raised by HSE06's shift. Tauc's line is fitted where α is 30,000 to 200,000 per cm, and no gap is given where it ends well below the cells' lowest transitions. The index is at 633 nm, from ε∞ in a finite field, with that spectrum's dispersion.", "check_against_measurements": {"summary": "Against measurements on dense films and bulk glasses of oxides and oxynitrides, this method's mean error, and its root-mean-square error in a change, were: density 1% low and 5% (45 cases); Young's modulus 18% low and 21% (29 cases); index 1% high and 3% (34 cases); dielectric constant κ 3% low and 37% (76 cases); Tauc gap 13% low and 23% (31 cases, and 1 with no value). Over amorphous materials of all sorts, they were 1% high and 2% for 50 bond lengths, and 1% high and 13% for 53 coordination numbers. No formation energy or thermal conductivity was compared.", "properties": {"density": {"bar": "met", "least_change_taken_as_resolved": "12%"}, "Young's modulus": {"bar": "missed, with an error in a change of 21% (23% among films), against a bar of 11% and 64% for predicting no change", "least_change_taken_as_resolved": "26%"}, "refractive index": {"bar": "missed, with an error in a change of 4.1% among films, against a bar of 3.5% and 19% for predicting no change", "least_change_taken_as_resolved": "7%"}, "dielectric constant κ": {"bar": "missed, with an error in a change of 37% (45% among films), against a bar of 15% and 90% for predicting no change", "least_change_taken_as_resolved": "45%"}, "Tauc gap": {"bar": "missed, with an error in a change of 23%, against a bar of 9% and 39% for predicting no change", "least_change_taken_as_resolved": "26%"}, "mean bond length": {"bar": "missed, with an error in a change of 2.7% among films, against a bar of 2% and 22% for predicting no change", "least_change_taken_as_resolved": "4%"}, "mean coordination number": {"bar": "missed, with an error in a change of 13% (15% among films), against a bar of 10% and 69% for predicting no change", "least_change_taken_as_resolved": "17%"}}}, "caution": "Some of these results are doubtful; see the notes after them.", "atoms_in_the_cell": {"B": 5, "N": 41, "O": 20, "Si": 29, "Zr": 8}, "density_g_per_cm3": 3.313, "youngs_modulus_gpa": 157.616, "mean_coordination": 4.143, "mean_bond_length_angstrom": 1.795, "formation_energy_ev_per_atom": -1.715, "static_dielectric_constant": 9.259, "refractive_index": 2.01, "tauc_gap_ev": 3.288, "bulk_modulus_gpa": 101.601, "shear_modulus_gpa": 63.481, "electronic_dielectric_constant": 3.885, "hse06_gap_between_levels_at_gamma_ev": 3.681, "failures": [], "structure_from_the_learned_potential": {"cubic_cell_side_angstrom": 10.806, "positions_angstrom": {"B": [[6.088, 1.108, 4.729], [9.552, 9.81, 6.907], [10.171, 1.242, 4.468], [8.845, 7.693, 10.732], [0.652, 9.606, 1.199]], "N": [[4.773, 5.423, 8.885], [0.912, 3.612, 7.431], [1.739, 8.95, 4.925], [2.987, 6.417, 5.065], [8.954, 2.943, 7.117], [0.265, 4.437, 10.34], [9.58, 8.708, 6.051], [3.373, 7.464, 7.64], [6.701, 1.149, 6.08], [4.471, 10.233, 6.184], [2.784, 3.575, 8.847], [3.288, 4.103, 6.05], [0.152, 9.58, 2.537], [5.341, 8.189, 9.978], [8.185, 8.954, 3.618], [0.828, 6.88, 8.647], [6.91, 9.873, 7.993], [6.103, 7.333, 7.68], [5.318, 2.911, 10.018], [4.341, 8.466, 4.089], [0.468, 0.601, 4.643], [7.033, 4.671, 7.129], [4.544, 4.705, 3.2], [10.368, 4.363, 5.025], [7.636, 4.35, 4.224], [2.92, 10.705, 3.142], [9.622, 5.158, 7.998], [1.422, 10.779, 0.702], [10.405, 9.632, 8.165], [4.727, 0.596, 8.458], [7.294, 2.605, 1.233], [5.42, 5.751, 5.702], [9.018, 1.985, 4.52], [5.867, 10.691, 3.948], [9.219, 0.395, 6.945], [8.122, 8.436, 9.742], [9.362, 0.73, 0.02], [0.672, 1.731, 9.414], [2.082, 9.925, 8.028], [9.946, 7.181, 3.682], [2.513, 1.407, 6.864]], "O": [[0.414, 8.617, 0.309], [4.09, 0.875, 0.488], [7.776, 0.187, 2.115], [3.06, 7.099, 10.217], [1.977, 7.256, 2.808], [8.888, 8.167, 1.209], [0.484, 2.39, 1.223], [0.689, 6.435, 6.066], [5.571, 2.232, 4.206], [7.758, 4.005, 9.686], [3.529, 9.226, 0.895], [3.621, 4.633, 0.462], [1.096, 4.821, 2.253], [6.081, 4.774, 1.069], [7.824, 6.774, 5.435], [4.68, 6.923, 1.545], [9.586, 3.897, 2.373], [6.053, 9.115, 1.729], [6.714, 0.614, 10.408], [9.454, 6.499, 10.451]], "Si": [[9.228, 3.71, 3.975], [2.59, 3.034, 7.111], [5.863, 0.083, 7.182], [8.815, 7.873, 4.802], [0.235, 1.175, 0.168], [7.866, 1.076, 0.792], [4.279, 10.133, 4.253], [10.458, 5.835, 9.354], [6.679, 3.588, 0.018], [1.076, 3.371, 9.217], [7.116, 5.328, 5.502], [3.038, 10.728, 1.352], [6.66, 8.42, 8.881], [5.15, 1.183, 10.039], [8.363, 1.636, 6.179], [4.928, 8.362, 0.844], [4.269, 7.11, 9.13], [0.126, 3.971, 1.316], [4.548, 5.342, 1.606], [4.053, 5.07, 4.84], [5.773, 5.681, 7.531], [1.279, 10.182, 3.804], [8.264, 4.148, 8.145], [10.241, 4.1, 6.706], [3.371, 0.082, 7.453], [4.091, 4.094, 9.778], [2.78, 7.827, 4.057], [6.941, 9.85, 2.89], [9.583, 8.487, 2.627]], "Zr": [[6.315, 3.493, 2.924], [8.663, 10.342, 9.142], [1.731, 8.445, 9.64], [0.734, 8.368, 6.742], [0.615, 0.735, 7.602], [0.748, 5.954, 3.899], [4.692, 7.872, 6.125], [2.246, 5.776, 7.106]]}}, "structure_relaxed_by_dft": {"cubic_cell_side_angstrom": 10.77, "positions_angstrom": {"B": [[6.045, 1.128, 4.734], [9.51, 9.771, 6.905], [10.14, 1.221, 4.465], [8.813, 7.666, 10.715], [0.619, 9.602, 1.216]], "N": [[4.766, 5.417, 8.862], [0.922, 3.613, 7.378], [1.722, 8.896, 4.904], [2.992, 6.405, 5.034], [8.934, 2.947, 7.053], [0.279, 4.432, 10.288], [9.564, 8.668, 6.047], [3.36, 7.439, 7.6], [6.673, 1.15, 6.072], [4.454, 10.191, 6.17], [2.784, 3.57, 8.791], [3.291, 4.073, 5.999], [0.124, 9.591, 2.557], [5.325, 8.163, 9.942], [8.13, 8.905, 3.642], [0.83, 6.876, 8.619], [6.907, 9.841, 7.972], [6.087, 7.321, 7.628], [5.312, 2.896, 9.964], [4.333, 8.452, 4.05], [0.477, 0.601, 4.744], [7.007, 4.631, 7.116], [4.514, 4.689, 3.167], [10.343, 4.333, 4.964], [7.602, 4.303, 4.195], [2.884, 10.688, 3.151], [9.602, 5.146, 7.965], [1.415, 10.743, 0.682], [10.373, 9.605, 8.147], [4.705, 0.562, 8.453], [7.264, 2.597, 1.24], [5.417, 5.722, 5.664], [8.98, 1.948, 4.471], [5.833, 10.69, 3.933], [9.179, 0.395, 6.942], [8.106, 8.4, 9.708], [9.337, 0.735, 0.032], [0.653, 1.726, 9.353], [2.053, 9.873, 7.999], [9.918, 7.161, 3.672], [2.511, 1.381, 6.837]], "O": [[0.37, 8.602, 0.332], [4.088, 0.888, 0.513], [7.782, 0.177, 2.133], [3.031, 7.09, 10.189], [1.972, 7.235, 2.767], [8.83, 8.148, 1.226], [0.523, 2.389, 1.205], [0.68, 6.369, 6.048], [5.501, 2.254, 4.233], [7.766, 3.979, 9.659], [3.509, 9.208, 0.9], [3.594, 4.61, 0.443], [1.106, 4.797, 2.245], [6.057, 4.772, 1.037], [7.858, 6.695, 5.454], [4.671, 6.91, 1.537], [9.551, 3.889, 2.319], [6.031, 9.114, 1.718], [6.706, 0.611, 10.382], [9.428, 6.472, 10.436]], "Si": [[9.195, 3.68, 3.922], [2.595, 3.009, 7.057], [5.845, 0.075, 7.168], [8.796, 7.826, 4.81], [0.241, 1.183, 0.15], [7.853, 1.073, 0.815], [4.251, 10.118, 4.24], [10.429, 5.83, 9.321], [6.666, 3.576, 0.014], [1.076, 3.36, 9.163], [7.104, 5.273, 5.484], [3.017, 10.709, 1.365], [6.646, 8.385, 8.845], [5.138, 1.173, 10.015], [8.334, 1.628, 6.145], [4.912, 8.348, 0.84], [4.238, 7.095, 9.099], [0.14, 3.968, 1.282], [4.517, 5.332, 1.581], [4.041, 5.049, 4.81], [5.767, 5.662, 7.506], [1.258, 10.163, 3.831], [8.257, 4.128, 8.111], [10.221, 4.115, 6.649], [3.356, 0.061, 7.439], [4.086, 4.08, 9.731], [2.771, 7.81, 4.017], [6.907, 9.824, 2.903], [9.534, 8.471, 2.637]], "Zr": [[6.254, 3.468, 2.912], [8.627, 10.318, 9.129], [1.707, 8.456, 9.654], [0.725, 8.308, 6.743], [0.595, 0.729, 7.531], [0.754, 5.934, 3.876], [4.671, 7.821, 6.065], [2.248, 5.736, 7.094]]}}, "notes_on_the_results": {"known_limit": "Over the 6 cells of amorphous Si₇₀Zr₁₈B₁₂ oxynitride with 68% N, 2 of the 29 B atoms have only two neighbours. The learned potential's fast quench often leaves such atoms, so boron's coordination here, and the properties that depend on it, needn't be a real glass's."}, "run_times": ["melt and quench on the learned potential PET-MAD-S 1.6 (with VASP's single points, to correct its pressure), 6 runs (98 to 103 atoms): 6,443 to 6,654 s each on 4 vCPUs (AMD EPYC).", "r²SCAN+rVV10 relaxation in VASP, 6 runs (98 to 103 atoms): 256 to 474 s each on 16 vCPUs (AMD EPYC, Intel Xeon).", "r²SCAN response to a field in VASP, 4 runs (98 to 103 atoms): 1,259 to 1,811 s each on 16 vCPUs (AMD EPYC).", "r²SCAN+rVV10 force constants in VASP, 4 runs (98 to 103 atoms): 451 to 844 s each on 16 vCPUs (AMD EPYC).", "r²SCAN+rVV10 elastic constants in VASP, 6 runs (98 to 103 atoms): 709 to 1,023 s each on 16 vCPUs (AMD EPYC).", "HSE06 levels in VASP, 4 runs (98 to 103 atoms): 119 to 169 s each on 16 vCPUs (AMD EPYC, Intel Xeon).", "r²SCAN optical spectrum in VASP, 4 runs (98 to 103 atoms): 558 to 1,055 s each on 16 vCPUs (AMD EPYC)."]}